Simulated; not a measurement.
{"formula": "Cu2TiAl", "space_group": "Fm-3m", "property": "relaxed structure and formation energy", "method": {"name": "r²SCAN", "program": "dft", "known_error": "On alloys and other crystals with few anions or none in our tests, it missed measured formation enthalpies by 0.05 eV per atom and volumes by 1.5% on average."}, "notes": ["A learned potential took the relaxation's first steps, and DFT finished it. No distortion of lower symmetry was looked for, except any that an order of spins or orbitals brings, so the crystal may be unstable against one.", "The hull is built from a list of measured and predicted phases of these elements, in the same method. Most of those were relaxed by a learned potential and then loosely by DFT, which in a few left the potential's cell as it was.", "In our tests the cohesive energies of 22 transition metals missed by 0.4 eV per atom on average, and a compound carries its elements' errors in proportion.", "The states at the Fermi level are averaged over about 0.1 eV.", "The formation energy is relative to fcc Cu, ω-Ti (lower in r²SCAN than its usual form) and fcc Al.", "Our list of phases has no other structure of this formula, so none was compared."], "structure": {"cell": {"a": 5.98}, "sites": [["Cu", "8c", 0.25, 0.25, 0.25], ["Ti", "4a", 0, 0, 0], ["Al", "4b", 0.5, 0.5, 0.5]], "relaxed_in": "r²SCAN", "before_relaxation": {"source": "a measured one from the Crystallography Open Database", "space_group": "Fm-3m", "cell": {"a": 6.024}, "sites": [["Cu", "8c", 0.25, 0.25, 0.25], ["Ti", "4a", 0, 0, 0], ["Al", "4b", 0.5, 0.5, 0.5]]}}, "values": {"formation_energy_eV_per_atom": -0.337, "energy_above_hull_meV_per_atom": 0, "cohesive_energy_eV_per_atom": 4.35, "band_gap_eV": 0.0, "states_at_fermi_level_per_eV_per_atom": 0.4, "unenhanced_sommerfeld_coefficient_mJ_per_K2_per_mol_of_atoms": 0.94, "density_g_per_cm3": 6.27, "volume_Å3_per_atom": 13.37, "magnetic_order": "none", "dimensions_of_bonding": 3, "is_polar": false, "nearest_neighbours_Å": {"Cu–Al": 2.59, "Cu–Ti": 2.59}, "neighbours": {"Cu": "4 Ti at 2.59 Å, 4 Al at 2.59 Å and 6 Cu at 2.99 Å", "Ti": "8 Cu at 2.59 Å and 6 Al at 2.99 Å", "Al": "8 Cu at 2.59 Å and 6 Ti at 2.99 Å"}, "lowest_mixture_of_other_formulas": [{"formula": "Ti4Cu9Al3", "space_group": "Pm-3m", "share_of_atoms": 0.5, "formation_energy_eV_per_atom": -0.283, "structure_is_from": "our own calculations"}, {"formula": "TiCuAl", "space_group": "Cmcm", "share_of_atoms": 0.375, "formation_energy_eV_per_atom": -0.401, "structure_is_from": "our own calculations"}, {"formula": "Cu3Al", "space_group": "Pmmn", "share_of_atoms": 0.125, "formation_energy_eV_per_atom": -0.199, "structure_is_from": "the Materials Project"}], "energy_above_that_mixture_meV_per_atom": -21}, "measured": ["Measured at an unlisted temperature: a = 6.024 Å (Zeitschrift für Physikalische Chemie (Frankfurt Am Main) 163, 103, 1989; COD 1541231). The relaxed volume is 2.2% smaller.", "Measured: volume 13.66 Å³/atom (diffraction)."], "notes_on_the_results": {"notes": ["The relaxed crystal is itself among the listed phases, one from the Materials Project, and the Materials Project or the COD lists a sample in its space group.", "No lower state came from starting with parallel or opposed spins."]}, "run_times": {"relaxation_and_ground_state": ["r²SCAN single point, 8 runs: from 2 s (4 atoms, 9×9×9 k-mesh, light settings) to 23 s (8 atoms, 432 k-points, spin-polarised, light settings) on 4 vCPUs, summing to 68 s.", "r²SCAN relaxation, 2 runs (4 atoms): 9 s (9×9×9 k-mesh, 4 steps) and 22 s (16×16×16 k-mesh, 3 steps) on 4 vCPUs (Intel Xeon).", "r²SCAN single point with band energies (4 atoms, 9×9×9 k-mesh, bands at 145 k-points): 4 s on 4 vCPUs (AMD EPYC).", "Together these used 6.9 vCPU-minutes."]}}